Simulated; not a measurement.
{"formula": "CaYCuSe3", "space_group": "P2_1/m", "property": "band gap", "method": {"name": "HSE06, without phonons or spin–orbit coupling, but for the values that name the coupling", "program": "dft", "known_error": "In our tests on 80 compounds of Cu or Ag, HSE06 missed the measured gap by 0.35 eV on average, and was usually too narrow."}, "caution": "The crystal's structure or ground state is in some doubt; see the notes after the results.", "values": {"band_gap_eV": 1.44, "gap_type": "direct", "valence_top_at": "Γ", "conduction_bottom_at": "Γ", "least_direct_gap_eV": 1.44, "band_gap_with_spin_orbit_eV": 1.43}, "structure": {"cell": {"a": 8.256, "b": 3.987, "c": 8.957, "beta": 102.48}, "sites": [["Ca", "2e", 0.1859, 0.25, 0.2442], ["Y", "2e", 0.6741, 0.25, 0.1715], ["Cu", "2e", 0.0792, 0.25, 0.5801], ["Se", "2e", 0.0904, 0.25, 0.8587], ["Se", "2e", 0.5759, 0.25, 0.8383], ["Se", "2e", 0.7695, 0.25, 0.4923]], "relaxed_in": "r²SCAN", "starting_structure": "a calculated one from the Alexandria database"}, "ground_state": {"method": "r²SCAN", "program": "dft", "energy_above_hull_meV_per_atom": 6, "band_gap_eV": 0.82, "magnetic_order": "none"}, "notes_on_the_results": {"notes": ["The gap with spin–orbit coupling is HSE06's, less the 0.01 eV that the coupling takes from the gap in r²SCAN on this structure.", "The remaining notes are on the crystal's structure and ground state.", "The crystal lies 6 meV per atom above another structure of this formula, one from OQMD in space group Pnma."]}, "run_times": {"this_property": ["HSE06 single point with band energies (12 atoms, 70 k-points, bands at 3 k-points): 55 s on 16 vCPUs (AMD EPYC).", "r²SCAN+SOC single point with band energies (12 atoms, 60 k-points, with a search for the band edges over many further k-points): 24 s on 16 vCPUs (AMD EPYC).", "Together these used 21 vCPU-minutes.", "Of these, the runs added for a study of the band edges with spin–orbit coupling (methods run: r²SCAN+SOC) used 6.4 vCPU-minutes.", "A calculation may also rest on runs that weren't added for it."]}}